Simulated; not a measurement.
{"formula": "Zr2RuPtSb2", "space_group": "I-42d", "property": "piezoelectric response", "method": {"name": "r²SCAN, from the Berry phases and stresses of strained cells, the Born charges and the vibrations at Γ, at 0 K", "program": "dft", "known_error": "In our tests of r²SCAN on three crystals like wurtzite, d₃₃ was 2 to 20% from the measured one, and a soft crystal's coefficients, or those whose electrons' and atoms' parts largely cancel, can be much further off."}, "notes": ["The coefficients are the independent ones of one domain, in Voigt's notation, with x along a and y in the plane of a and b. e is for a held strain, and d for a free crystal. Both change sign in the inverted crystal.", "The values leave out spin–orbit coupling.", "The remaining notes are on the crystal's structure and ground state.", "The gap in r²SCAN is typically 20 to 30% too narrow, by our tests."], "values": {"largest_longitudinal_e_C_per_m2": 0.42, "largest_longitudinal_d_pC_per_N": 3.0, "largest_shear_d_pC_per_N": 6.6, "size_of_hydrostatic_d_pC_per_N": 0.0, "largest_longitudinal_g_mV_m_per_N": 14.4, "largest_thickness_coupling_k2_percent": 0.4, "largest_shear_thickness_coupling_k2_percent": 1.0, "largest_clamped_film_e31f_C_per_m2": 0.49, "largest_harvesting_figure_GPa": 1.2, "e_C_per_m2": {"e14": 0.32, "e36": 0.46}, "d_pC_per_N": {"d14": 4.6, "d36": 6.6}, "elastic_constants_GPa": {"C11": 236, "C12": 107, "C13": 106, "C33": 239, "C44": 70.8, "C66": 69.6}}, "structure": {"cell": {"a": 6.347, "c": 12.655}, "sites": [["Zr", "8d", 0.2464, 0.25, 0.125], ["Ru", "4a", 0, 0, 0], ["Pt", "4b", 0, 0, 0.5], ["Sb", "8d", 0.7597, 0.25, 0.125]], "relaxed_in": "r²SCAN", "starting_structure": "a calculated one from the Open Quantum Materials Database"}, "ground_state": {"method": "r²SCAN", "program": "dft", "energy_above_hull_meV_per_atom": 0, "magnetic_order": "none"}, "notes_on_the_results": {"notes": ["The longitudinal e is largest in size along (x, y, z) = (0.58, 0.58, 0.58), at +0.42 C/m². Of that, +0.17 comes from the electrons with the atoms held, and +0.25 from the atoms' shifts, to which the vibration at 178 cm⁻¹ (50% Ru, 29% Sb and 18% Zr, by kinetic energy) gives +0.25.", "A plate's most nearly longitudinal thickness vibration has a coupling k² of up to 0.4%, with the plate's normal along (x, y, z) = (0.58, 0.58, 0.57). Along it, the static permittivity with the cell held is 23.5, and the stiffness against stretching is 243 GPa. A shear thickness vibration's k² is up to 1.0%, with the normal along (x, y, z) = (0.71, 0.00, 0.70). Its motion is along (x, y, z) = (0.00, 1.00, 0.00), with an e of 0.39 C/m² in size and a stiffness at zero field of 70.2 GPa. The static permittivity along that normal is 23.6.", "In a film that its substrate holds in the plane, the transverse coefficient e₃₁,f, which is the charge on its faces for a stretch in the plane, is up to 0.49 C/m² in size, with the film's normal along (x, y, z) = (0.42, 0.42, 0.80). With that normal, e₃₁,f is −0.49 C/m² for a stretch along (x, y, z) = (0.71, −0.71, 0.00), against −0.07 for one across that. Of the −0.49, −0.19 comes from the electrons with the atoms held, and −0.30 from the atoms' shifts, to which the vibration at 182 cm⁻¹ (57% Sb, 25% Zr and 16% Ru, by kinetic energy) gives −0.28. The harvesting figure e₃₁,f²/ε is up to 1.2 GPa, with the normal along (x, y, z) = (0.43, 0.43, 0.80), where the film's relative permittivity is 23.8.", "In size, the largest longitudinal d is 3.0 pC/N, along (x, y, z) = (0.58, 0.58, 0.58). The largest voltage coefficient g of a plate with electrodes on its faces, which is d over the free crystal's permittivity, both along its normal, is 14.4 mV m/N, along (x, y, z) = (0.58, 0.58, 0.57). The largest shear coefficient of any cut is 6.6 pC/N in size, with the field along c, and the shear in the plane normal to the field. The crystal isn't polar, so an equal pressure on all sides gives no polarisation."]}, "run_times": {"this_property": ["r²SCAN DFPT Γ-point phonons, permittivity and Born charges with their ground state (12 atoms, 75 k-points, further k-points of its own for the field's response): 34 s on 16 vCPUs (AMD EPYC).", "r²SCAN single point with Berry-phase polarisation, 3 runs (12 atoms, 6×6×6 k-mesh): 38 to 79 s each on 4 vCPUs (Intel Xeon), summing to 3.2 min.", "r²SCAN single point with Berry-phase polarisation, 2 runs (12 atoms, 6×6×6 k-mesh): 14 to 17 s each on 16 vCPUs (AMD EPYC).", "Together these used 30 vCPU-minutes."]}}